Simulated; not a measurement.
{"formula": "Ag3SbS3", "space_group": "P2_1/c", "property": "electronic permittivity and Born charges", "method": {"name": "HSE06 perturbation theory, with the ions held, on the structure from r²SCAN", "program": "dft", "known_error": "In our tests of HSE06 on 19 crystals without moments, the electronic permittivity was typically 2% from the measured one, and at worst 35% too low."}, "notes": ["The indices and the reflectance, at normal incidence, hold well below the gap and above the vibrations, and the polarisability is by Clausius and Mossotti's relation. A single permittivity is a mean over directions, and the single index and the reflectance follow from the mean electronic permittivity. The principal indices are listed lowest first, and the birefringence is their spread.", "Tensors have x along a and y in the plane of a and b, and a Born tensor is that of the atom at its site's listed position, with a row for each direction of the field. An element's sites are numbered in the structure's order.", "The structure's stability wasn't tested in HSE06.", "The values leave out spin–orbit coupling.", "The remaining notes are on the crystal's structure and ground state.", "r²SCAN puts Cu's and Ag's filled d levels too high, so such a compound's gap is typically 0.6 to 1.1 eV too narrow, and can close."], "caution": "Some of these results are doubtful; see the notes after them.", "values": {"electronic_permittivity": 7.53, "refractive_index": 2.74, "principal_refractive_indices": [2.722, 2.738, 2.77], "birefringence": 0.048, "reflectance_below_the_gap": 0.217, "electronic_polarisability_Å3_per_formula_unit": 25.4, "electronic_permittivity_tensor": [[7.42, 0, -0.03], [0, 7.67, 0], [-0.03, 0, 7.49]], "born_charges_e": [{"site": "Ag1", "mean": 0.94, "tensor": [[0.78, 0.13, -0.01], [0.08, 1.12, -0.18], [0.01, -0.19, 0.92]]}, {"site": "Ag2", "mean": 1.23, "tensor": [[1.36, -0.02, 0.02], [-0.04, 1.02, -0.05], [0.15, 0.02, 1.3]]}, {"site": "Ag3", "mean": 0.98, "tensor": [[0.86, 0.09, -0.3], [0.08, 1.08, 0.11], [-0.33, 0.09, 1.01]]}, {"site": "Sb", "mean": 2.89, "tensor": [[3.06, -0.32, 0.35], [-0.91, 2.92, 0.64], [0.12, 0.86, 2.68]]}, {"site": "S1", "mean": -1.99, "tensor": [[-2.33, -0.62, -0.22], [-0.73, -2.15, -0.14], [-0.07, -0.11, -1.49]]}, {"site": "S2", "mean": -2.09, "tensor": [[-1.81, 0.27, 0.4], [0.61, -1.81, -0.24], [0.42, 0.1, -2.64]]}, {"site": "S3", "mean": -1.96, "tensor": [[-1.91, 0.64, -0.25], [0.39, -2.19, 0.61], [-0.3, 0.8, -1.78]]}]}, "measured": ["Measured on Ag3SbS3 (pyrargyrite, R3c): refractive index 3.1 (at 589 nm).", "Measured on Ag3SbS3 (pyrargyrite, R3c): size of the birefringence 0.2 (at 589 nm, uniaxial negative).", "Measured on Ag3SbS3 (pyrargyrite, R3c): size of the birefringence 0.203 (at 589 nm)."], "structure": {"cell": {"a": 6.91, "b": 16.024, "c": 6.275, "beta": 116.4}, "sites": [["Ag", "4e", 0.0161, 0.2428, 0.3038], ["Ag", "4e", 0.0959, 0.5999, 0.5344], ["Ag", "4e", 0.424, 0.1888, 0.202], ["Sb", "4e", 0.3018, 0.0527, 0.6727], ["S", "4e", 0.0367, 0.6359, 0.9487], ["S", "4e", 0.2752, 0.0556, 0.2651], ["S", "4e", 0.4517, 0.6689, 0.6355]], "relaxed_in": "r²SCAN", "starting_structure": "a measured one from the Crystallography Open Database"}, "ground_state": {"method": "r²SCAN", "program": "dft", "energy_above_hull_meV_per_atom": 0, "magnetic_order": "none"}, "notes_on_the_results": {"notes": ["Those differ slightly, which adds to the error of any difference between the runs, and can by itself fail a check.", "The field's first k-mesh was too coarse, so HSE06's response is from a finer one."]}, "run_times": {"this_property": ["HSE06 single point (28 atoms, 10 k-points): 37 s on 16 vCPUs (AMD EPYC).", "HSE06 DFPT permittivity and Born charges with their ground state (28 atoms, 10 k-points): 26 min on 32 vCPUs (AMD EPYC).", "r²SCAN DFPT permittivity and Born charges with their ground state (28 atoms, 10 k-points): 3.8 min on 16 vCPUs (AMD EPYC).", "r²SCAN DFPT permittivity and Born charges with their ground state (28 atoms, 24 k-points, further k-points of its own for the field's response): 4.0 min on 16 vCPUs (AMD EPYC).", "HSE06 DFPT permittivity and Born charges with their ground state (28 atoms, 30 k-points, further k-points of its own for the field's response): 13 min on 32 vCPUs (AMD EPYC).", "Together these used 23 vCPU-hours."]}}